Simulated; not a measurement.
{"formula": "CrFe2GaN", "space_group": "C2/m", "property": "magnetic moments under pressure", "method": {"name": "r²SCAN, from cells of slightly less and more volume with the shape and atoms relaxed, at 0 K", "program": "dft", "known_error": "In our tests of r²SCAN on three strongly magnetic metals, the net moment's fall with pressure was within 12% of the measured one in two of them, but three times too small in YFe₂, and in 29 crystals whose d ln m/d ln V was 1 or more, another meta-GGA found no magnetic order in half, and typically differed by a factor of two in the rest."}, "notes": ["The remaining notes are on the crystal's structure and ground state.", "r²SCAN can give a metal moments that are too large, or that the real one lacks, and can choose the wrong order."], "values": {"log_moment_slope_with_log_volume": 1.27, "hydrostatic_bulk_modulus_GPa": 138}, "structure": {"cell": {"a": 5.575, "b": 5.281, "c": 3.946, "beta": 91.73}, "sites": [["Cr", "2a", 0, 0, 0], ["Fe", "4f", 0.25, 0.25, 0.5], ["Ga", "2b", 0, 0.5, 0], ["N", "2c", 0, 0, 0.5]], "relaxed_in": "r²SCAN", "starting_structure": "a calculated one from the Alexandria database"}, "ground_state": {"method": "r²SCAN", "program": "dft", "energy_above_hull_meV_per_atom": 257, "magnetic_order": "antiferromagnetic"}, "notes_on_the_results": {"notes": ["With 2% less and more volume (steps of 0.02 in ln V), and the shape and atoms relaxed, in the same magnetic order, the pressure changes by +2.85 and −2.68 GPa, which is a bulk modulus of 138 GPa. Each 1% of volume changes a by 0.38%, b by 0.24% and c by 0.38%, and the angles too.", "The integral of the spin density's size, which is 1.69 μB per atom, changes by −2.66% when squeezed and by +2.41% when stretched, so d ln m/d ln V is 1.27.", "The remaining notes are on the crystal's structure and ground state.", "The crystal's relaxation began in space group P4/mmm with 5 atoms in the primitive cell, and didn't keep that symmetry."]}, "run_times": {"this_property": ["r²SCAN relaxation in a fixed cell, 9 runs (10 atoms, 800 k-points, spin-polarised, 1 step): 25 to 55 s each on 16 vCPUs, summing to 5.4 min."]}}